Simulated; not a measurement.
{"material": "amorphous Al₇₇Y₂₃ oxide", "family": "amorphous high-κ oxides", "design": {"base": "Al", "second": "Y", "second_percent": 23, "third": null, "third_percent": 0, "fourth": null, "fourth_percent": 0, "nitrogen": 0}, "nominal_atomic_percent": {"Al": 30.8, "O": 60.0, "Y": 9.2}, "method": "The learned potential PET-MAD-S 1.6 cooled 6 melts of about 100 atoms (starting temperature 3400 to 4100 K) at 76 to 90 K/ps, with its pressure corrected to DFT's, to 45% of their starting temperature, and then to 300 K in a few ps. r²SCAN+rVV10 then relaxed each glass's atoms and volume at 0 K. Springs kept the hot anions from pairing. So fast a quench leaves more disorder than a real glass has, and the composition may really crystallise or unmix. VASP then calculated the cells in r²SCAN+rVV10 at one k-point, without spin. A cell counts as relaxed if no force is over 0.15 eV/Å. A learned potential proposes how the ions follow a strain or a field, and directions in which it slides are pinned. That can leave one cell's modulus a fifth too high. The moduli are Voigt's averages, an upper bound. Neighbours are counted within 1.32 times the cation's usual distance to its three nearest anions, and their means are over the cations. The mean bond length averages each kind of bond's median. The formation energy is from the elements' crystals and molecules, whose runs had their own cutoff and k-meshes, with no correction. The electrons' responses are plain r²SCAN's. The spectrum is of independent electrons on a finer mesh, with the empty bands raised by HSE06's shift. Tauc's line is fitted where α is 30,000 to 200,000 per cm, and no gap is given where it ends well below the cells' lowest transitions. The index is at 633 nm, from ε∞ in a finite field, with that spectrum's dispersion.", "check_against_measurements": {"summary": "Against measurements on dense films and bulk glasses of oxides and oxynitrides, this method's mean error, and its root-mean-square error in a change, were: density 1% low and 5% (45 cases); Young's modulus 18% low and 21% (29 cases); index 1% high and 3% (34 cases); dielectric constant κ 3% low and 37% (76 cases); Tauc gap 13% low and 23% (31 cases, and 1 with no value). Over amorphous materials of all sorts, they were 1% high and 2% for 50 bond lengths, and 1% high and 13% for 53 coordination numbers. No formation energy or thermal conductivity was compared.", "properties": {"density": {"bar": "met", "least_change_taken_as_resolved": "12%"}, "Young's modulus": {"bar": "missed, with an error in a change of 21% (23% among films), against a bar of 11% and 64% for predicting no change", "least_change_taken_as_resolved": "26%"}, "refractive index": {"bar": "missed, with an error in a change of 4.1% among films, against a bar of 3.5% and 19% for predicting no change", "least_change_taken_as_resolved": "7%"}, "dielectric constant κ": {"bar": "missed, with an error in a change of 37% (45% among films), against a bar of 15% and 90% for predicting no change", "least_change_taken_as_resolved": "57%"}, "Tauc gap": {"bar": "missed, with an error in a change of 23%, against a bar of 9% and 39% for predicting no change", "least_change_taken_as_resolved": "26%"}, "mean bond length": {"bar": "missed, with an error in a change of 2.7% among films, against a bar of 2% and 22% for predicting no change", "least_change_taken_as_resolved": "4%"}, "mean coordination number": {"bar": "missed, with an error in a change of 13% (15% among films), against a bar of 10% and 69% for predicting no change", "least_change_taken_as_resolved": "17%"}}}, "density_g_per_cm3": {"mean": 3.658, "standard_error": 0.051, "cells": 6}, "youngs_modulus_gpa": {"mean": 131.059, "standard_error": 2.985, "cells": 6}, "refractive_index": {"mean": 1.739, "standard_error": 0.012, "cells": 4}, "static_dielectric_constant": {"mean": 10.016, "standard_error": 0.564, "cells": 4}, "tauc_gap_ev": {"mean": 5.771, "standard_error": 0.042, "cells": 4}, "mean_coordination": {"mean": 4.933, "standard_error": 0.039, "cells": 6}, "mean_bond_length_angstrom": {"mean": 1.951, "standard_error": 0.007, "cells": 6}, "formation_energy_ev_per_atom": {"mean": -3.375, "standard_error": 0.008, "cells": 6}, "reuss_lower_bound_on_youngs_modulus_gpa": 116.0, "neighbours": {"Al": {"O": {"number": 4.47, "median_distance_angstrom": 1.798}}, "O": {"Al": {"number": 2.297, "median_distance_angstrom": 1.798}, "Y": {"number": 0.992, "median_distance_angstrom": 2.307}}, "Y": {"O": {"number": 6.491, "median_distance_angstrom": 2.307}}}, "spectrum": {"note": "Near and below the gap it includes the defect states that so fast a quench leaves.", "photon_energy_ev": [4.8, 5.3, 5.8, 6.3, 6.8, 7.3, 7.8, 8.3, 8.8], "epsilon_2": [0.0, 0.001, 0.044, 0.156, 0.368, 0.754, 1.237, 1.803, 2.271]}, "notes_on_the_results": {"remarks": ["HSE06's highest filled and lowest empty levels at Γ, which may be a defect's, lie 5.47, 5.38, 4.88, 5.62 eV apart in the cells. It puts the six levels on each side of the gap 1.16 eV further apart, on average, than r²SCAN does.", "Tauc's line is fitted to the cells' mean r²SCAN spectrum of independent electrons, raised by that much, where α is 30,000 to 200,000 cm⁻¹. α first reaches 10,000 cm⁻¹ at 6.00 eV and 100,000 cm⁻¹ at 7.10 eV.", "The cells' own indices are 1.738, 1.734, 1.713, 1.773, and those cells' mean density is 3.630 g/cm³."]}, "run_times": ["melt and quench on the learned potential PET-MAD-S 1.6, 6 runs (100 atoms): 2,880 to 4,367 s each on 4 vCPUs (AMD EPYC, Intel Xeon).", "r²SCAN+rVV10 relaxation in VASP, 6 runs (100 atoms): 228 to 473 s each on 16 vCPUs (AMD EPYC, Intel Xeon).", "r²SCAN response to a field in VASP, 4 runs (100 atoms): 593 to 1,290 s each on 16 vCPUs (AMD EPYC, Intel Xeon).", "r²SCAN+rVV10 force constants in VASP, 4 runs (100 atoms): 442 to 588 s each on 16 vCPUs (AMD EPYC, Intel Xeon).", "r²SCAN+rVV10 elastic constants in VASP, 6 runs (100 atoms): 570 to 870 s each on 16 vCPUs (AMD EPYC, Intel Xeon).", "HSE06 levels in VASP, 4 runs (100 atoms): 105 to 214 s each on 16 vCPUs (AMD EPYC, Intel Xeon).", "r²SCAN optical spectrum in VASP, 4 runs (100 atoms): 358 to 546 s each on 16 vCPUs (AMD EPYC, Intel Xeon)."]}